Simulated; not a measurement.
{"formula": "ZrPd7Sb2", "space_group": "I4/mmm", "property": "plasma frequency and Fermi velocity", "method": {"name": "r²SCAN", "program": "The DFT code and BoltzTraP2 26.3.1", "known_error": "In our tests on 28 metals, its plasma frequencies missed the measured ones by 13% in the median and were mostly too high, most of all in the magnets Fe and FeSn, at 1.7 and 2.6 times the measured."}, "notes": ["BoltzTraP2 interpolated the bands from 119 irreducible k-points. The sums over the Fermi surface are at 300 K, without spin–orbit coupling. The plasma frequency is Drude's, unscreened. All electrons are taken to have one mean free path λ, which isn't calculated. Correlations that make electrons heavier are left out."], "structure": {"cell": {"a": 4.02, "c": 22.257}, "sites": [["Zr", "2a", 0, 0, 0], ["Pd", "2b", 0, 0, 0.5], ["Pd", "4d", 0, 0.5, 0.25], ["Pd", "8g", 0, 0.5, 0.0888], ["Sb", "4e", 0, 0, 0.3309]], "relaxed_in": "r²SCAN", "starting_structure": "a calculated one from the Alexandria database"}, "values": {"plasma_frequency_eV": 2.93, "rms_fermi_velocity_1e5_m_per_s": 4.24, "resistivity_times_mean_free_path_1e-16_ohm_m2": 29.7, "lowest_plasma_frequency_eV": 2.51, "highest_plasma_frequency_eV": 3.12, "resistivity_times_mean_free_path_along_best_axis_1e-16_ohm_m2": 26.2, "resistivity_times_mean_free_path_along_worst_axis_1e-16_ohm_m2": 40.6}, "ground_state": {"method": "r²SCAN", "program": "dft", "energy_above_hull_meV_per_atom": 32, "magnetic_order": "none"}, "notes_on_the_results": {"notes": ["The plasma frequency is 3.12 eV in the ab plane and 2.51 along c, with a root mean square of 2.93. On their own k-mesh, these sums have 0.33 states per eV and atom at the Fermi level.", "The resistivity times λ is 26.2 × 10⁻¹⁶ Ω m² in the ab plane and 40.6 along c, with a harmonic mean of 29.7."]}, "run_times": {"this_property": ["r²SCAN single point with band energies (10 atoms, 256 k-points, bands at 60 k-points): 16 s on 4 vCPUs (AMD EPYC).", "r²SCAN single point with band energies, 2 runs (10 atoms, 256 k-points): 10 s (bands at 119 k-points) and 23 s (bands at 320 k-points) on 16 vCPUs (AMD EPYC).", "BoltzTraP2, band interpolation and Boltzmann transport, 2 runs (10 atoms, 5 bands): 7 s (60 irreducible k-points) and 8 s (119 irreducible k-points) on 4 vCPUs (AMD EPYC).", "Together these used 11 vCPU-minutes."]}}